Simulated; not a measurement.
{"formula": "CaSnRuO6", "space_group": "P-31c", "property": "electric field gradients and quadrupole couplings", "method": {"name": "r²SCAN", "program": "dft", "known_error": "In our tests on 74 crystals, none a known magnet or with a U, 83 quadrupole couplings lay typically 10% from the measured ones, but small ones can be far off, and in four salts with nearly degenerate d orbitals Fe's Mössbauer splittings were mostly 1.6 to 3 times too large."}, "notes": ["The gradients are for atoms at rest. Vzz is the tensor's principal value of largest size. A coupling is the size of eQVzz/h, for the isotope's tabulated quadrupole moment Q (Stone, IAEA, INDC(NDS)-0833, 2021).", "Spin–orbit coupling is left out, which can move the gradients at and beside Sn. In our tests it moved some heavy elements' by next to nothing, and Bi's in Bi₂Se₃ by over half.", "The gradients are those of the magnetic state, whose order, uneven filling of the orbitals or slight distortion can give a site a gradient or an asymmetry that the structure's symmetry forbids. Where it makes a site's atoms differ, the largest is given. An NQR line leaves out the hyperfine field of that order, which would split it.", "The remaining notes are on the crystal's structure and ground state.", "Without a U, r²SCAN can turn an insulating oxide or halide with moments into a metal.", "The magnetic orders were compared without spin–orbit coupling, which is strong on Ru, and can change which is lowest.", "r²SCAN can give a metal moments that are too large, or that the real one lacks, and can choose the wrong order."], "caution": "Some of these results are doubtful; see the notes after them.", "values": {"sites": {"Ca": {"Vzz_1e21_V_per_m2": -0.16, "asymmetry": 0.0, "isotope": "43Ca", "quadrupole_coupling_size_MHz": 0.154, "highest_NQR_line_MHz": 0.033}, "Sn": {"Vzz_1e21_V_per_m2": 5.15, "asymmetry": 0.0}, "Ru": {"Vzz_1e21_V_per_m2": 3.73, "asymmetry": 0.0, "isotope": "101Ru", "quadrupole_coupling_size_MHz": 41.5, "highest_NQR_line_MHz": 12.4}, "O": {"Vzz_1e21_V_per_m2": 4.49, "asymmetry": 0.56, "Vzz_axis": "at 28° to its shortest bond (to Ru)", "isotope": "17O", "quadrupole_coupling_size_MHz": 2.78, "highest_NQR_line_MHz": 0.79}}}, "structure": {"cell": {"a": 5.274, "c": 9.799}, "sites": [["Ca", "2b", 0, 0, 0], ["Sn", "2c", "1/3", "2/3", 0.25], ["Ru", "2d", "2/3", "1/3", 0.25], ["O", "12i", 0.0206, 0.3776, 0.6405]], "relaxed_in": "r²SCAN", "starting_structure": "a calculated one from the Alexandria database"}, "ground_state": {"method": "r²SCAN", "program": "dft", "energy_above_hull_meV_per_atom": 107, "magnetic_order": "ferromagnetic"}, "notes_on_the_results": {"notes": ["By Löwdin's projections, O's p orbital along the axis of Vzz holds 1.57 electrons, and the two across it 1.67 each on average. These counts move charge from anions to cations, so they compare only between sites with like neighbours, and to about 0.03 electron. In our tests an imbalance of under 0.2 electron followed the gradient poorly.", "At Ca, Sn and Ru, a coarser mesh of k-points may change the gradient by up to a quarter, or by 0.04 × 10²¹ V/m² where it is small.", "The remaining notes are on the crystal's structure and ground state.", "The Ru ions lie on a symmetry axis and, by a rough count from the net moment, may have their d level partly filled. Uniform strains that split it led to no clearly lower state, but no run started from a Jahn–Teller distortion that alternates from ion to ion. So r²SCAN could have missed a gap that needs such a distortion, or an order of the orbitals or charges."]}, "run_times": {"this_property": ["r²SCAN single point with electric field gradients, 2 runs (18 atoms, spin-polarised): 29 s (500 k-points) and 55 s (1,008 k-points) on 16 vCPUs (AMD EPYC).", "r²SCAN single point (18 atoms, 600 k-points, spin-polarised): 38 s on 16 vCPUs (AMD EPYC).", "Together these used 33 vCPU-minutes."]}}